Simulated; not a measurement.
{"series": "H₂ splitting across Ge–Se in amorphous films", "what_changes": "the film", "about": "These values are gathered from the members' own records, and the series may have further members that aren't given here. A pair of members is compared in the methods that have both. The methods disagree on it if two put it in opposite orders, each by more than any stated margin, and it's otherwise too close to tell if one is within that margin. Signs are counted likewise. A percentage is null where the mean size is within the margin. Agreement between methods doesn't show that they're right.", "quantities": [{"quantity": "the lowest top over the free gas, in eV", "methods_and_checks": ["Plane-wave PAW DFT in VASP 6.6.1, at Γ, in periodic amorphous cells with no surface, which a learned potential quenched or annealed and DFT relaxed. The learned potential PET-MAD searched the bonds, and r²SCAN+rVV10 repeated a few. The other methods are single points at its structures. A molecule H–Y splits across a bond M–X, to give M–Y and X–H. It reacts, with no second one to help it, and energies have no zero-point term. A top is a path's highest saddle, and its barrier counts from the lowest minimum found before it, inside the film. A lowest value is among the few bonds that DFT repeated, and a typical one is a mean over about three near the potential's median. Energies over the free gas include the strain of making room in a cell of fixed volume, which a surface would spare, and which can outweigh the bonds' own energies in a dense film or for a large molecule. At a metal, Y usually ends among several cations, of which M is only one and needn't be the nearest, so a film's different bonds can give much the same products. In a silicate X may have no second Si, so that the reaction there cuts no bridge between two Si. These reactions missed our thin check against measurements: the lowest energies of reaction were about 1.1 eV (530%) too low, the measured ones lay between our lowest and typical ones, and one of three orders was wrong. In small molecules all four functionals put such tops about 0.2 eV (15%) under CCSD(T)'s, so their agreement doesn't bound the error. A typical value is also unsure by about 0.2 eV (11 to 27%), from the choice of bonds. In films with a metal, a harder search moved values by up to 0.4 eV (about half their size), and a large molecule's typical ones by far more."], "members": [{"member": "amorphous GeSe", "note": "The path's stretches weren't all joined by saddles' own descents, so it may have a further hump.", "r²SCAN+rVV10": 0.85, "r²SCAN": 0.93, "rev-vdW-DF2": 0.91, "PBE0-D3(BJ)": 0.93}, {"member": "amorphous GeSe₂", "note": "The path's stretches weren't all joined by saddles' own descents, so it may have a further hump.", "r²SCAN+rVV10": 0.89, "r²SCAN": 0.98, "rev-vdW-DF2": 0.77, "PBE0-D3(BJ)": 0.81}], "agreement": {"margin": 0.1, "all methods": {"on_each_member's_sign": {"agree": 2, "disagree": 0}, "on_each_pair's_order": {"agree": 0, "disagree": 0, "too_close_to_tell": 1}}, "r²SCAN against r²SCAN+rVV10": {"on_each_member's_sign": {"agree": 2, "disagree": 0}, "on_each_pair's_order": {"agree": 0, "disagree": 0, "too_close_to_tell": 1}, "mean_difference": 0.085, "mean_absolute_difference_as_percent_of_the_mean_size": 9.8, "mean_absolute_difference_in_changes_between_members_as_percent_of_their_mean_size": null}, "rev-vdW-DF2 against r²SCAN+rVV10": {"on_each_member's_sign": {"agree": 2, "disagree": 0}, "on_each_pair's_order": {"agree": 0, "disagree": 0, "too_close_to_tell": 1}, "mean_difference": -0.03, "mean_absolute_difference_as_percent_of_the_mean_size": 10.3, "mean_absolute_difference_in_changes_between_members_as_percent_of_their_mean_size": null}, "PBE0-D3(BJ) against r²SCAN+rVV10": {"on_each_member's_sign": {"agree": 2, "disagree": 0}, "on_each_pair's_order": {"agree": 0, "disagree": 0, "too_close_to_tell": 1}, "mean_difference": 0.0, "mean_absolute_difference_as_percent_of_the_mean_size": 9.2, "mean_absolute_difference_in_changes_between_members_as_percent_of_their_mean_size": null}}}, {"quantity": "the barrier at the bond with the lowest top, in eV", "methods_and_checks": ["Plane-wave PAW DFT in VASP 6.6.1, at Γ, in periodic amorphous cells with no surface, which a learned potential quenched or annealed and DFT relaxed. The learned potential PET-MAD searched the bonds, and r²SCAN+rVV10 repeated a few. The other methods are single points at its structures. A molecule H–Y splits across a bond M–X, to give M–Y and X–H. It reacts, with no second one to help it, and energies have no zero-point term. A top is a path's highest saddle, and its barrier counts from the lowest minimum found before it, inside the film. A lowest value is among the few bonds that DFT repeated, and a typical one is a mean over about three near the potential's median. Energies over the free gas include the strain of making room in a cell of fixed volume, which a surface would spare, and which can outweigh the bonds' own energies in a dense film or for a large molecule. At a metal, Y usually ends among several cations, of which M is only one and needn't be the nearest, so a film's different bonds can give much the same products. In a silicate X may have no second Si, so that the reaction there cuts no bridge between two Si. These reactions missed our thin check against measurements: the lowest energies of reaction were about 1.1 eV (530%) too low, the measured ones lay between our lowest and typical ones, and one of three orders was wrong. In small molecules all four functionals put such tops about 0.2 eV (15%) under CCSD(T)'s, so their agreement doesn't bound the error. A typical value is also unsure by about 0.2 eV (11 to 27%), from the choice of bonds. In films with a metal, a harder search moved values by up to 0.4 eV (about half their size), and a large molecule's typical ones by far more."], "members": [{"member": "amorphous GeSe", "note": "The path's stretches weren't all joined by saddles' own descents, so it may have a further hump.", "r²SCAN+rVV10": 0.83, "r²SCAN": 0.82, "rev-vdW-DF2": 0.87, "PBE0-D3(BJ)": 0.99}, {"member": "amorphous GeSe₂", "note": "A rearrangement of the film's own is taken out of it. The path's stretches weren't all joined by saddles' own descents, so it may have a further hump. ", "r²SCAN+rVV10": 0.68, "r²SCAN": 0.69, "rev-vdW-DF2": 0.56, "PBE0-D3(BJ)": 0.7}], "agreement": {"margin": 0.1, "all methods": {"on_each_member's_sign": {"agree": 2, "disagree": 0}, "on_each_pair's_order": {"agree": 1, "disagree": 0}}, "r²SCAN against r²SCAN+rVV10": {"on_each_member's_sign": {"agree": 2, "disagree": 0}, "on_each_pair's_order": {"agree": 1, "disagree": 0}, "mean_difference": 0.0, "mean_absolute_difference_as_percent_of_the_mean_size": 1.3, "mean_absolute_difference_in_changes_between_members_as_percent_of_their_mean_size": 13.3}, "rev-vdW-DF2 against r²SCAN+rVV10": {"on_each_member's_sign": {"agree": 2, "disagree": 0}, "on_each_pair's_order": {"agree": 1, "disagree": 0}, "mean_difference": -0.04, "mean_absolute_difference_as_percent_of_the_mean_size": 10.6, "mean_absolute_difference_in_changes_between_members_as_percent_of_their_mean_size": 106.7}, "PBE0-D3(BJ) against r²SCAN+rVV10": {"on_each_member's_sign": {"agree": 2, "disagree": 0}, "on_each_pair's_order": {"agree": 1, "disagree": 0}, "mean_difference": 0.09, "mean_absolute_difference_as_percent_of_the_mean_size": 11.9, "mean_absolute_difference_in_changes_between_members_as_percent_of_their_mean_size": 93.3}}}, {"quantity": "the lowest energy of reaction, in eV", "methods_and_checks": ["Plane-wave PAW DFT in VASP 6.6.1, at Γ, in periodic amorphous cells with no surface, which a learned potential quenched or annealed and DFT relaxed. The learned potential PET-MAD searched the bonds, and r²SCAN+rVV10 repeated a few. The other methods are single points at its structures. A molecule H–Y splits across a bond M–X, to give M–Y and X–H. It reacts, with no second one to help it, and energies have no zero-point term. A top is a path's highest saddle, and its barrier counts from the lowest minimum found before it, inside the film. A lowest value is among the few bonds that DFT repeated, and a typical one is a mean over about three near the potential's median. Energies over the free gas include the strain of making room in a cell of fixed volume, which a surface would spare, and which can outweigh the bonds' own energies in a dense film or for a large molecule. At a metal, Y usually ends among several cations, of which M is only one and needn't be the nearest, so a film's different bonds can give much the same products. In a silicate X may have no second Si, so that the reaction there cuts no bridge between two Si. These reactions missed our thin check against measurements: the lowest energies of reaction were about 1.1 eV (530%) too low, the measured ones lay between our lowest and typical ones, and one of three orders was wrong. In small molecules all four functionals put such tops about 0.2 eV (15%) under CCSD(T)'s, so their agreement doesn't bound the error. A typical value is also unsure by about 0.2 eV (11 to 27%), from the choice of bonds. In films with a metal, a harder search moved values by up to 0.4 eV (about half their size), and a large molecule's typical ones by far more."], "members": [{"member": "amorphous GeSe", "r²SCAN+rVV10": 0.09, "r²SCAN": 0.18, "rev-vdW-DF2": 0.22, "PBE0-D3(BJ)": 0.05}, {"member": "amorphous GeSe₂", "r²SCAN+rVV10": 0.03, "r²SCAN": 0.1, "rev-vdW-DF2": 0.1, "PBE0-D3(BJ)": -0.03}], "agreement": {"margin": 0.1, "all methods": {"on_each_member's_sign": {"agree": 0, "disagree": 0, "too_close_to_tell": 2}, "on_each_pair's_order": {"agree": 0, "disagree": 0, "too_close_to_tell": 1}}, "r²SCAN against r²SCAN+rVV10": {"on_each_member's_sign": {"agree": 0, "disagree": 0, "too_close_to_tell": 2}, "on_each_pair's_order": {"agree": 0, "disagree": 0, "too_close_to_tell": 1}, "mean_difference": 0.08, "mean_absolute_difference_as_percent_of_the_mean_size": null, "mean_absolute_difference_in_changes_between_members_as_percent_of_their_mean_size": null}, "rev-vdW-DF2 against r²SCAN+rVV10": {"on_each_member's_sign": {"agree": 0, "disagree": 0, "too_close_to_tell": 2}, "on_each_pair's_order": {"agree": 0, "disagree": 0, "too_close_to_tell": 1}, "mean_difference": 0.1, "mean_absolute_difference_as_percent_of_the_mean_size": null, "mean_absolute_difference_in_changes_between_members_as_percent_of_their_mean_size": null}, "PBE0-D3(BJ) against r²SCAN+rVV10": {"on_each_member's_sign": {"agree": 0, "disagree": 0, "too_close_to_tell": 2}, "on_each_pair's_order": {"agree": 0, "disagree": 0, "too_close_to_tell": 1}, "mean_difference": -0.05, "mean_absolute_difference_as_percent_of_the_mean_size": null, "mean_absolute_difference_in_changes_between_members_as_percent_of_their_mean_size": null}}}, {"quantity": "a typical top over the free gas, in eV", "methods_and_checks": ["Plane-wave PAW DFT in VASP 6.6.1, at Γ, in periodic amorphous cells with no surface, which a learned potential quenched or annealed and DFT relaxed. The learned potential PET-MAD searched the bonds, and r²SCAN+rVV10 repeated a few. The other methods are single points at its structures. A molecule H–Y splits across a bond M–X, to give M–Y and X–H. It reacts, with no second one to help it, and energies have no zero-point term. A top is a path's highest saddle, and its barrier counts from the lowest minimum found before it, inside the film. A lowest value is among the few bonds that DFT repeated, and a typical one is a mean over about three near the potential's median. Energies over the free gas include the strain of making room in a cell of fixed volume, which a surface would spare, and which can outweigh the bonds' own energies in a dense film or for a large molecule. At a metal, Y usually ends among several cations, of which M is only one and needn't be the nearest, so a film's different bonds can give much the same products. In a silicate X may have no second Si, so that the reaction there cuts no bridge between two Si. These reactions missed our thin check against measurements: the lowest energies of reaction were about 1.1 eV (530%) too low, the measured ones lay between our lowest and typical ones, and one of three orders was wrong. In small molecules all four functionals put such tops about 0.2 eV (15%) under CCSD(T)'s, so their agreement doesn't bound the error. A typical value is also unsure by about 0.2 eV (11 to 27%), from the choice of bonds. In films with a metal, a harder search moved values by up to 0.4 eV (about half their size), and a large molecule's typical ones by far more."], "members": [{"member": "amorphous GeSe", "note": "It's over 3 bonds. The potential found a path of this reaction's own at only 11 of 24 random bonds. M and X stay bonded at 1 of them. A doubt at one of them: With the gas taken from the path's start, the film relaxes to a form 0.46 eV over its first, so energies over the bare film may be too high by as much, and the barrier off by as much.", "r²SCAN+rVV10": 1.86, "r²SCAN": 1.96, "rev-vdW-DF2": 1.77, "PBE0-D3(BJ)": 1.87}, {"member": "amorphous GeSe₂", "note": "It's over 3 bonds.", "r²SCAN+rVV10": 1.77, "r²SCAN": 1.88, "rev-vdW-DF2": 1.58, "PBE0-D3(BJ)": 1.8}], "agreement": {"margin": 0.1, "all methods": {"on_each_member's_sign": {"agree": 2, "disagree": 0}, "on_each_pair's_order": {"agree": 0, "disagree": 0, "too_close_to_tell": 1}}, "r²SCAN against r²SCAN+rVV10": {"on_each_member's_sign": {"agree": 2, "disagree": 0}, "on_each_pair's_order": {"agree": 0, "disagree": 0, "too_close_to_tell": 1}, "mean_difference": 0.105, "mean_absolute_difference_as_percent_of_the_mean_size": 5.8, "mean_absolute_difference_in_changes_between_members_as_percent_of_their_mean_size": null}, "rev-vdW-DF2 against r²SCAN+rVV10": {"on_each_member's_sign": {"agree": 2, "disagree": 0}, "on_each_pair's_order": {"agree": 0, "disagree": 0, "too_close_to_tell": 1}, "mean_difference": -0.14, "mean_absolute_difference_as_percent_of_the_mean_size": 7.7, "mean_absolute_difference_in_changes_between_members_as_percent_of_their_mean_size": null}, "PBE0-D3(BJ) against r²SCAN+rVV10": {"on_each_member's_sign": {"agree": 2, "disagree": 0}, "on_each_pair's_order": {"agree": 0, "disagree": 0, "too_close_to_tell": 1}, "mean_difference": 0.02, "mean_absolute_difference_as_percent_of_the_mean_size": 1.1, "mean_absolute_difference_in_changes_between_members_as_percent_of_their_mean_size": null}}}, {"quantity": "a typical barrier, in eV", "methods_and_checks": ["Plane-wave PAW DFT in VASP 6.6.1, at Γ, in periodic amorphous cells with no surface, which a learned potential quenched or annealed and DFT relaxed. The learned potential PET-MAD searched the bonds, and r²SCAN+rVV10 repeated a few. The other methods are single points at its structures. A molecule H–Y splits across a bond M–X, to give M–Y and X–H. It reacts, with no second one to help it, and energies have no zero-point term. A top is a path's highest saddle, and its barrier counts from the lowest minimum found before it, inside the film. A lowest value is among the few bonds that DFT repeated, and a typical one is a mean over about three near the potential's median. Energies over the free gas include the strain of making room in a cell of fixed volume, which a surface would spare, and which can outweigh the bonds' own energies in a dense film or for a large molecule. At a metal, Y usually ends among several cations, of which M is only one and needn't be the nearest, so a film's different bonds can give much the same products. In a silicate X may have no second Si, so that the reaction there cuts no bridge between two Si. These reactions missed our thin check against measurements: the lowest energies of reaction were about 1.1 eV (530%) too low, the measured ones lay between our lowest and typical ones, and one of three orders was wrong. In small molecules all four functionals put such tops about 0.2 eV (15%) under CCSD(T)'s, so their agreement doesn't bound the error. A typical value is also unsure by about 0.2 eV (11 to 27%), from the choice of bonds. In films with a metal, a harder search moved values by up to 0.4 eV (about half their size), and a large molecule's typical ones by far more."], "members": [{"member": "amorphous GeSe", "note": "It's over 3 bonds. The potential found a path of this reaction's own at only 11 of 24 random bonds. M and X stay bonded at 1 of them. A doubt at one of them: With the gas taken from the path's start, the film relaxes to a form 0.46 eV over its first, so energies over the bare film may be too high by as much, and the barrier off by as much.", "r²SCAN+rVV10": 1.56, "r²SCAN": 1.57, "rev-vdW-DF2": 1.47, "PBE0-D3(BJ)": 1.66}, {"member": "amorphous GeSe₂", "note": "It's over 3 bonds.", "r²SCAN+rVV10": 1.76, "r²SCAN": 1.79, "rev-vdW-DF2": 1.59, "PBE0-D3(BJ)": 1.85}], "agreement": {"margin": 0.1, "all methods": {"on_each_member's_sign": {"agree": 2, "disagree": 0}, "on_each_pair's_order": {"agree": 1, "disagree": 0}}, "r²SCAN against r²SCAN+rVV10": {"on_each_member's_sign": {"agree": 2, "disagree": 0}, "on_each_pair's_order": {"agree": 1, "disagree": 0}, "mean_difference": 0.02, "mean_absolute_difference_as_percent_of_the_mean_size": 1.2, "mean_absolute_difference_in_changes_between_members_as_percent_of_their_mean_size": 10.0}, "rev-vdW-DF2 against r²SCAN+rVV10": {"on_each_member's_sign": {"agree": 2, "disagree": 0}, "on_each_pair's_order": {"agree": 1, "disagree": 0}, "mean_difference": -0.13, "mean_absolute_difference_as_percent_of_the_mean_size": 7.8, "mean_absolute_difference_in_changes_between_members_as_percent_of_their_mean_size": 40.0}, "PBE0-D3(BJ) against r²SCAN+rVV10": {"on_each_member's_sign": {"agree": 2, "disagree": 0}, "on_each_pair's_order": {"agree": 1, "disagree": 0}, "mean_difference": 0.095, "mean_absolute_difference_as_percent_of_the_mean_size": 5.7, "mean_absolute_difference_in_changes_between_members_as_percent_of_their_mean_size": 5.0}}}, {"quantity": "a typical energy of reaction, in eV", "methods_and_checks": ["Plane-wave PAW DFT in VASP 6.6.1, at Γ, in periodic amorphous cells with no surface, which a learned potential quenched or annealed and DFT relaxed. The learned potential PET-MAD searched the bonds, and r²SCAN+rVV10 repeated a few. The other methods are single points at its structures. A molecule H–Y splits across a bond M–X, to give M–Y and X–H. It reacts, with no second one to help it, and energies have no zero-point term. A top is a path's highest saddle, and its barrier counts from the lowest minimum found before it, inside the film. A lowest value is among the few bonds that DFT repeated, and a typical one is a mean over about three near the potential's median. Energies over the free gas include the strain of making room in a cell of fixed volume, which a surface would spare, and which can outweigh the bonds' own energies in a dense film or for a large molecule. At a metal, Y usually ends among several cations, of which M is only one and needn't be the nearest, so a film's different bonds can give much the same products. In a silicate X may have no second Si, so that the reaction there cuts no bridge between two Si. These reactions missed our thin check against measurements: the lowest energies of reaction were about 1.1 eV (530%) too low, the measured ones lay between our lowest and typical ones, and one of three orders was wrong. In small molecules all four functionals put such tops about 0.2 eV (15%) under CCSD(T)'s, so their agreement doesn't bound the error. A typical value is also unsure by about 0.2 eV (11 to 27%), from the choice of bonds. In films with a metal, a harder search moved values by up to 0.4 eV (about half their size), and a large molecule's typical ones by far more."], "members": [{"member": "amorphous GeSe", "note": "It's over 3 bonds. The potential found a path of this reaction's own at only 11 of 24 random bonds. M and X stay bonded at 1 of them. A doubt at one of them: With the gas taken from the path's start, the film relaxes to a form 0.46 eV over its first, so energies over the bare film may be too high by as much, and the barrier off by as much.", "r²SCAN+rVV10": 1.19, "r²SCAN": 1.29, "rev-vdW-DF2": 1.2, "PBE0-D3(BJ)": 1.15}, {"member": "amorphous GeSe₂", "note": "It's over 3 bonds. A rearrangement of the film's own is taken out of it.", "r²SCAN+rVV10": 0.72, "r²SCAN": 0.82, "rev-vdW-DF2": 0.75, "PBE0-D3(BJ)": 0.59}], "agreement": {"margin": 0.1, "all methods": {"on_each_member's_sign": {"agree": 2, "disagree": 0}, "on_each_pair's_order": {"agree": 1, "disagree": 0}}, "r²SCAN against r²SCAN+rVV10": {"on_each_member's_sign": {"agree": 2, "disagree": 0}, "on_each_pair's_order": {"agree": 1, "disagree": 0}, "mean_difference": 0.1, "mean_absolute_difference_as_percent_of_the_mean_size": 10.5, "mean_absolute_difference_in_changes_between_members_as_percent_of_their_mean_size": 0.0}, "rev-vdW-DF2 against r²SCAN+rVV10": {"on_each_member's_sign": {"agree": 2, "disagree": 0}, "on_each_pair's_order": {"agree": 1, "disagree": 0}, "mean_difference": 0.02, "mean_absolute_difference_as_percent_of_the_mean_size": 2.1, "mean_absolute_difference_in_changes_between_members_as_percent_of_their_mean_size": 4.3}, "PBE0-D3(BJ) against r²SCAN+rVV10": {"on_each_member's_sign": {"agree": 2, "disagree": 0}, "on_each_pair's_order": {"agree": 1, "disagree": 0}, "mean_difference": -0.085, "mean_absolute_difference_as_percent_of_the_mean_size": 8.9, "mean_absolute_difference_in_changes_between_members_as_percent_of_their_mean_size": 19.1}}}]}